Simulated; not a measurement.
{"formula": "KSb(PO4)2", "space_group": "R-3", "property": "vacancy", "of": {"defect": "O vacancy", "site": ["O", "18f", 0.017, 0.3787, 0.8792], "charge": 0}, "method": {"name": "r²SCAN supercell, relaxed in a fixed cell", "program": "dft", "known_error": "In 25 pure metals the vacancy's energy was 0.3 eV from the measured one on average and up to 1.1 eV off, and O's in twelve oxides 0.8 eV and up to 1.9; no alloy or metallic compound was checked, and of magnetic compounds only two oxides, whose O vacancies were 0.3 and 0.9 eV too high."}, "notes": ["It is in a supercell of 84 atoms that repeats every 11.2 Å.", "In the compound the chemical potential of O is at most its element's, and wherever it is lower, the vacancy costs less by as much.", "Only the neutral defect was calculated, though in a crystal with a gap a charged one may cost less.", "An element's sites are numbered in the order in which the structure lists them.", "The values leave out spin–orbit coupling.", "The remaining notes are on the crystal's structure and ground state.", "The gap in r²SCAN is typically 20 to 30% too narrow, by our tests."], "values": {"formation_energy_with_its_atom_put_in_its_element_eV": 3.71, "the_same_with_no_atom_moved_eV": 4.79, "element_as": "O₂ molecules", "change_of_net_moment_muB": 0.0}, "structure": {"cell": {"a": 4.784, "c": 25.423}, "sites": [["K", "3a", 0, 0, 0], ["Sb", "3b", 0, 0, 0.5], ["P", "6c", 0, 0, 0.2355], ["O", "6c", 0, 0, 0.2936], ["O", "18f", 0.017, 0.3787, 0.8792]], "relaxed_in": "r²SCAN", "starting_structure": "a calculated one from the Materials Project"}, "ground_state": {"method": "r²SCAN", "program": "dft", "energy_above_hull_meV_per_atom": 0, "magnetic_order": "none"}, "notes_on_the_results": {"notes": ["Of the sites that DFT relaxed, the cheapest is O2.", "Relaxing moves the nearest atom, P, by 0.38 Å inwards. The distances that shorten by 0.4 Å or more, to under 3.6 Å, are 1 P–Sb from 3.27 to 2.64 Å, 1 O–Sb from 4.25 to 3.36 Å, 1 O–O from 3.93 to 3.29 Å and 1 O–O from 4.62 to 3.57 Å. One further O atom moves by 0.9 Å.", "The crystal's gap in r²SCAN is 4.08 eV, and the vacancy leaves no level deep in it, and no free electrons or holes. Its filled levels lie up to about 0.2 eV above the valence band, so any electrons that it frees lie there or lower.", "A learned potential (PET-OMat) gave DFT its first guesses, and found no other low minimum by pushing the atoms around this vacancy. From the undistorted crystal, DFT reached the same energy. Also relaxed: O1, 0.32 eV higher (its largest move is K's 0.20 Å and its highest filled level lies about 1.1 eV above the valence band)."]}, "run_times": {"this_property": ["The learned potential PET-OMat, relaxations of a supercell with a vacancy (83 atoms, 2 defect positions): 2.8 min on 16 vCPUs (AMD EPYC).", "r²SCAN relaxation in a fixed cell, 4 runs (9 k-points): from 31 s (83 atoms, 7 steps) to 68 s (83 atoms, 10 steps) on 16 vCPUs (AMD EPYC), summing to 2.9 min.", "r²SCAN single point, 9 runs (83 atoms): from 17 s (9 k-points) to 60 s (3×3×3 k-mesh) on 16 vCPUs (AMD EPYC), summing to 5.0 min.", "r²SCAN single point, 2 runs (12 atoms): 5 s (63 k-points) and 7 s (189 k-points) on 4 vCPUs (AMD EPYC).", "Together these used 2.9 vCPU-hours.", "Its runs, timed or not, include those on the perfect crystal, but not any shared ones behind its element's energy."]}}